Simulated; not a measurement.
{"what": "Decomposition of Al(CH3CH(CH3)O)(C2H5)2 in the gas", "formula": "AlC7H17O", "about": "The first step by which one uncharged molecule falls into two, in the gas, which competes with atomic layer deposition. Routes of several steps, chains of radicals, reactions between molecules and those on surfaces weren't searched, and any of them can be far faster. The molecule is a precursor, a co-reactant or a possible by-product of a cycle that deposits a conductor, and may never have been made. Formulas show which atoms are joined, and no multiple bonds.", "method": {"program": "The DFT code, in Gaussian basis sets, with all electrons and scalar relativity (X2C), but for the values that are marked as in plane waves.", "search": "The learned potential OrbMol-v2 searched each species' shapes, conformers and spins. It also ranked the breaking of every bond outside a ring, and the usual eliminations, in which an atom or group moves through a ring of up to six to another that then leaves. It sought the saddles of up to six with low products. DFT followed the loss of each ligand from a metal, and what the potential found likeliest of the rest. Retro-ene steps, those that break two bonds of a ring, and most within one alkyl group weren't searched.", "structures": "The lowest few forms of each low spin, and the saddles, were relaxed in PBE0-D3(BJ), which also gave the harmonic vibrations. That used x2c-TZVPPall on C and H, and the energies' basis on other atoms.", "energies": "Single points on those structures, each with a search for lower electronic states, in x2c-TZVPPall (quadruple zeta from K on) with added diffuse functions, and with no counterpoise correction. Open shells are unrestricted, and so is a singlet where that lowers it. Each species has the spin that is lowest in ωB97M-V, which is the main method, and a saddle has the molecule's. ωB97M(2) is a double hybrid, which can fail badly for a partly filled d shell.", "CCSD(T)": "On restricted Hartree–Fock orbitals, in x2c-TZVPPall, plus MP2's change on going to x2c-QZVPPall with added diffuse functions. Hf to Hg instead have cc-pwCVTZ-PP and cc-pwCVQZ-PP, with core potentials. The valence is correlated, with any shells just under it. It isn't extrapolated to a complete basis.", "plane_waves": "Four functionals that are used on metals' surfaces are shown for comparison, and enter no rate. They are PAW single points on the same structures and spins, with 10 Å or more between periodic images, and cutoffs centred on 510 or 570 eV. RPBE has no dispersion, and optB88-vdW is close kin to rev-vdW-DF2, so their agreement shows little.", "thermal_terms": "An ideal gas of rigid rotors with unscaled harmonic vibrations, in one conformer. The entropy of modes under about 100 cm⁻¹ is damped by Grimme's formula. All the methods share these terms, and the spin–orbit shift.", "charges_and_bond_orders": "Intrinsic charges come from the DFT code's own form of intrinsic atomic orbitals, and bond orders are Wiberg–Mayer indices in similar orbitals.", "rates": "A channel with a saddle has transition-state theory's rate, with no tunnelling. One without is a rough ceiling, as no path was calculated: the equilibrium constant, times the rate at which its products would rejoin at every collision of hard spheres 5 Å across. That ceiling and kT/h cap every channel. A barrier to rejoining, a change of spin or the need to line up can make the real rate lower by powers of ten. Each is then slowed to 100 Pa of N2 by Lindemann and Hinshelwood's formula, with strong collisions and harmonic states. They're forward rates alone, and an error of 10 kJ/mol changes one 8-fold at 300 °C. The shared entropies' error can be tenfold too, and isn't in the spread."}, "check_against_measurements": "A check on 9 measured activation energies (of β-hydride elimination from alkyls of B, Al and Ga, and of the decay of SiH4, Si2H6 and GeH4) missed its marks, as only 5 gave a saddle in PBE0. With ωB97M-V added for such saddles, 9 of the same cases give one, and ωB97M-V is off by a mean of 10 kJ/mol (6.3%), and most on Si2H6, whose saddle lies under its products. Its changes between like molecules are 83% off, and too few are clear for a verdict. On 36 measured main-group bond enthalpies (nearly all to H, halogens or alkyls, and none of them to Ga or In), ωB97M-V is off by a mean of 10 kJ/mol (3.1%), and passes the marks that were set beforehand. Against 5 measured rates of silanes' and aluminium alkyls' eliminations at high pressure, the rates were off by a mean factor of 18.1 in ωB97M-V, 19.8 in PBE0-D3(BJ) and 86.0 in r²SCAN-D4. As free-energy barriers, in ωB97M-V, 8 differences between them of over 0.2 eV (0.68 on average) were 29% off, and 100% had the right sign. So ωB97M-V missed our pass mark (tenfold, with differences under 50% off and 85% right in sign). No transition metal's rate was checked, nor the slowing at low pressure.", "searched": {"starts_of_the_molecule": 36, "channels_ranked_by_the_learned_potential": 21, "saddles_sought": 6, "saddles_that_it_found": 6}, "channels": [{"reaction": "Al(CH3CH(CH3)O)(C2H5)2 → Al(C2H5)2(CH3) + CH3CHO", "how": "C moves from C to Al through a ring of 4 atoms, and the bond between that Al and O breaks", "products_less_the_molecule": {"enthalpy_at_298_K_kJ_per_mol": {"ωB97M-V": 176.8, "PBE0-D3(BJ)": 178.9, "r²SCAN-D4": 178.3, "ωB97M(2)": 178.0, "CCSD(T)": 181.5}, "agreement": "They agree on its sign, and span 5 kJ/mol, or 3% of ωB97M-V's.", "the_same_in_plane_waves": {"rev-vdW-DF2": 170.5, "r²SCAN+rVV10": 181.9, "optB88-vdW": 171.6, "RPBE": 128.3}, "PBE0-D3(BJ)_entropy_at_298_K_and_1_bar_J_per_mol_K": 191}, "saddle": {"notes": "It's the lowest of 32 tries with the learned potential, refined in PBE0-D3(BJ). Only the potential's own saddle, which lies close by, was followed downhill to both sides. In ωB97M-V's enthalpy it lies below the separate products.", "over_the_molecule": {"enthalpy_at_298_K_kJ_per_mol": {"ωB97M-V": 156.2, "PBE0-D3(BJ)": 150.6, "r²SCAN-D4": 136.5, "ωB97M(2)": 162.5, "CCSD(T)": 163.7}, "agreement": "They agree on its sign, and span 27 kJ/mol, or 17% of ωB97M-V's.", "the_same_in_plane_waves": {"rev-vdW-DF2": 138.9, "r²SCAN+rVV10": 136.4, "optB88-vdW": 136.6, "RPBE": 143.8}, "PBE0-D3(BJ)_entropy_at_298_K_and_1_bar_J_per_mol_K": -13}, "in_PBE0-D3(BJ)": {"imaginary_wavenumber_cm⁻¹": 240, "breaking": [{"bond": "C–C", "length_Å": 2.354, "PBE0_order": 0.26}, {"bond": "Al–O", "length_Å": 1.898, "PBE0_order": 0.38}], "forming": [{"bond": "Al–C", "length_Å": 2.083, "PBE0_order": 0.52}], "atoms_Å": "Al 0.000 0.000 0.000; C -0.165 1.495 1.268; H 0.510 1.300 2.111; H -1.174 1.460 1.697; C 0.103 2.888 0.701; H -0.008 3.677 1.451; H -0.584 3.122 -0.116; H 1.118 2.972 0.302; C -0.475 -1.861 0.424; H 0.162 -2.210 1.247; H -1.495 -1.880 0.827; C -0.371 -2.831 -0.753; H -0.640 -3.857 -0.485; H 0.645 -2.866 -1.158; H -1.034 -2.535 -1.572; C 1.904 0.080 -0.839; H 2.322 1.086 -0.890; H 2.293 -0.383 0.083; H 2.313 -0.521 -1.649; C 0.095 0.385 -2.312; H 0.327 -0.607 -2.715; C 0.675 1.547 -3.029; H 0.073 1.683 -3.936; H 1.703 1.360 -3.334; H 0.604 2.452 -2.430; O -0.926 0.513 -1.575"}}, "forward_rate_at_300_°C": {"log10_per_s_in_100_Pa_of_N2": {"ωB97M-V": -1.5, "PBE0-D3(BJ)": -1.0, "r²SCAN-D4": 0.3, "ωB97M(2)": -2.1, "CCSD(T)": -2.2}, "in_ωB97M-V": {"at_high_pressure": {"log10_per_s": -1.5, "Arrhenius_energy_kJ_per_mol": 166, "log10_of_the_prefactor_per_s": 13.6}, "log10_of_the_share_of_10_Pa_of_this_reactant_that_this_step_alone_would_split_at_equilibrium": -1.0}}}, {"reaction": "Al(CH3CH(CH3)O)(C2H5)2 → AlH(CH3CH(CH3)O)(C2H5) + C2H4", "how": "H moves from C to Al through a ring of 4 atoms, and the bond between that Al and C breaks", "products_less_the_molecule": {"enthalpy_at_298_K_kJ_per_mol": {"ωB97M-V": 120.6, "PBE0-D3(BJ)": 134.3, "r²SCAN-D4": 126.8, "ωB97M(2)": 119.9, "CCSD(T)": 115.2}, "agreement": "They agree on its sign, and span 19 kJ/mol, or 16% of ωB97M-V's.", "the_same_in_plane_waves": {"rev-vdW-DF2": 112.2, "r²SCAN+rVV10": 128.2, "optB88-vdW": 110.3, "RPBE": 96.4}, "PBE0-D3(BJ)_entropy_at_298_K_and_1_bar_J_per_mol_K": 148}, "saddle": {"notes": "It's the lowest of 40 tries with the learned potential, refined in PBE0-D3(BJ). Only the potential's own saddle, which lies close by, was followed downhill to both sides.", "over_the_molecule": {"enthalpy_at_298_K_kJ_per_mol": {"ωB97M-V": 150.3, "PBE0-D3(BJ)": 143.0, "r²SCAN-D4": 131.6, "ωB97M(2)": 156.1, "CCSD(T)": 153.1}, "agreement": "They agree on its sign, and span 24 kJ/mol, or 16% of ωB97M-V's.", "the_same_in_plane_waves": {"rev-vdW-DF2": 127.8, "r²SCAN+rVV10": 130.6, "optB88-vdW": 127.6, "RPBE": 138.8}, "PBE0-D3(BJ)_entropy_at_298_K_and_1_bar_J_per_mol_K": -18}, "in_PBE0-D3(BJ)": {"imaginary_wavenumber_cm⁻¹": 644, "breaking": [{"bond": "C–H", "length_Å": 1.741, "PBE0_order": 0.28}, {"bond": "Al–C", "length_Å": 2.142, "PBE0_order": 0.39}], "forming": [{"bond": "Al–H", "length_Å": 1.676, "PBE0_order": 0.5}], "atoms_Å": "Al 0.000 0.000 0.000; C -1.677 1.278 0.381; H -2.499 0.647 0.694; H -1.785 1.816 -0.553; C -0.739 1.704 1.315; H -0.835 1.436 2.360; H -0.131 2.581 1.128; H 0.717 0.750 1.316; C -0.471 -1.848 0.446; H -1.159 -2.225 -0.317; H 0.436 -2.455 0.353; C -1.074 -2.016 1.838; H -1.316 -3.060 2.059; H -2.001 -1.448 1.952; H -0.390 -1.672 2.618; C 1.199 1.562 -3.521; H 1.894 0.776 -3.826; H 0.211 1.312 -3.911; H 1.522 2.506 -3.966; C 1.162 1.654 -2.008; H 0.458 2.460 -1.737; C 2.523 2.006 -1.434; H 2.482 2.063 -0.344; H 2.877 2.967 -1.815; H 3.250 1.237 -1.705; O 0.709 0.435 -1.491"}}, "forward_rate_at_300_°C": {"log10_per_s_in_100_Pa_of_N2": {"ωB97M-V": -1.4, "PBE0-D3(BJ)": -0.7, "r²SCAN-D4": 0.3, "ωB97M(2)": -1.9, "CCSD(T)": -1.7}, "in_ωB97M-V": {"at_high_pressure": {"log10_per_s": -1.4, "Arrhenius_energy_kJ_per_mol": 158, "log10_of_the_prefactor_per_s": 13.0}, "log10_of_the_share_of_10_Pa_of_this_reactant_that_this_step_alone_would_split_at_equilibrium": 0.0}}}, {"reaction": "Al(CH3CH(CH3)O)(C2H5)2 → Al(CH3CH(CH3)O)(C2H5) + C2H5", "how": "a ligand leaves the metal", "products_less_the_molecule": {"enthalpy_at_298_K_kJ_per_mol": {"ωB97M-V": 327.9, "PBE0-D3(BJ)": 301.4, "r²SCAN-D4": 287.8, "ωB97M(2)": 324.1, "CCSD(T)": 319.6}, "agreement": "They agree on its sign, and span 40 kJ/mol, or 12% of ωB97M-V's.", "the_same_in_plane_waves": {"rev-vdW-DF2": 294.9, "r²SCAN+rVV10": 288.5, "optB88-vdW": 294.7, "RPBE": 267.7}, "PBE0-D3(BJ)_entropy_at_298_K_and_1_bar_J_per_mol_K": 194}, "ceiling_on_the_forward_rate_at_300_°C": {"log10_per_s_in_100_Pa_of_N2": {"ωB97M-V": -9.7, "PBE0-D3(BJ)": -7.3, "r²SCAN-D4": -6.0, "ωB97M(2)": -9.3, "CCSD(T)": -8.9}, "in_ωB97M-V": {"at_high_pressure": {"log10_per_s": -9.7, "Arrhenius_energy_kJ_per_mol": 328, "log10_of_the_prefactor_per_s": 20.2}, "log10_of_the_share_of_10_Pa_of_this_reactant_that_this_step_alone_would_split_at_equilibrium": -7.8}}}, {"reaction": "Al(CH3CH(CH3)O)(C2H5)2 → Al(CH3CH(CH3)O)(C2H5)(CH2) + CH3", "how": "a covalent bond breaks", "products_less_the_molecule": {"enthalpy_at_298_K_kJ_per_mol": {"ωB97M-V": 346.0, "PBE0-D3(BJ)": 338.9, "r²SCAN-D4": 311.0, "ωB97M(2)": 349.3, "CCSD(T)": 338.6}, "agreement": "They agree on its sign, and span 38 kJ/mol, or 11% of ωB97M-V's.", "the_same_in_plane_waves": {"rev-vdW-DF2": 341.5, "r²SCAN+rVV10": 312.4, "optB88-vdW": 332.5, "RPBE": 309.4}, "PBE0-D3(BJ)_entropy_at_298_K_and_1_bar_J_per_mol_K": 167}, "ceiling_on_the_forward_rate_at_300_°C": {"log10_per_s_in_100_Pa_of_N2": {"ωB97M-V": -12.5, "PBE0-D3(BJ)": -11.8, "r²SCAN-D4": -9.3, "ωB97M(2)": -12.8, "CCSD(T)": -11.8}, "in_ωB97M-V": {"at_high_pressure": {"log10_per_s": -12.5, "Arrhenius_energy_kJ_per_mol": 350, "log10_of_the_prefactor_per_s": 19.5}, "log10_of_the_share_of_10_Pa_of_this_reactant_that_this_step_alone_would_split_at_equilibrium": -9.2}}}, {"reaction": "Al(CH3CH(CH3)O)(C2H5)2 → Al(C2H5)2 + CH3CH(CH3)O", "how": "a ligand leaves the metal", "products_less_the_molecule": {"enthalpy_at_298_K_kJ_per_mol": {"ωB97M-V": 495.7, "PBE0-D3(BJ)": 461.5, "r²SCAN-D4": 462.7, "ωB97M(2)": 495.9, "CCSD(T)": 499.2}, "agreement": "They agree on its sign, and span 38 kJ/mol, or 8% of ωB97M-V's.", "the_same_in_plane_waves": {"rev-vdW-DF2": 464.0, "r²SCAN+rVV10": 465.4, "optB88-vdW": 466.7, "RPBE": 421.0}, "PBE0-D3(BJ)_entropy_at_298_K_and_1_bar_J_per_mol_K": 185}, "ceiling_on_the_forward_rate_at_300_°C": {"log10_per_s_in_100_Pa_of_N2": {"ωB97M-V": -25.3, "PBE0-D3(BJ)": -22.2, "r²SCAN-D4": -22.3, "ωB97M(2)": -25.4, "CCSD(T)": -25.7}, "in_ωB97M-V": {"at_high_pressure": {"log10_per_s": -25.3, "Arrhenius_energy_kJ_per_mol": 499, "log10_of_the_prefactor_per_s": 20.2}, "log10_of_the_share_of_10_Pa_of_this_reactant_that_this_step_alone_would_split_at_equilibrium": -15.6}}}], "these_channels_together": {"conditions": "10 Pa of the vapour in 100 Pa of N2. In ωB97M-V at 300 °C the fastest is Al(CH3CH(CH3)O)(C2H5)2 → AlH(CH3CH(CH3)O)(C2H5) + C2H4, which has the rate of its saddle. It's for single molecules, with no oligomer counted.", "fastest_of_them_at_300_°C": "the same in every method", "log10_of_the_forward_rate_per_s": {"100 °C": {"ωB97M-V": -8.9, "PBE0-D3(BJ)": -7.9, "r²SCAN-D4": -6.3, "ωB97M(2)": -9.7, "CCSD(T)": -9.4}, "200 °C": {"ωB97M-V": -4.2, "PBE0-D3(BJ)": -3.5, "r²SCAN-D4": -2.1, "ωB97M(2)": -4.9, "CCSD(T)": -4.7}, "300 °C": {"ωB97M-V": -1.2, "PBE0-D3(BJ)": -0.6, "r²SCAN-D4": 0.6, "ωB97M(2)": -1.7, "CCSD(T)": -1.5}, "400 °C": {"ωB97M-V": 1.0, "PBE0-D3(BJ)": 1.5, "r²SCAN-D4": 2.5, "ωB97M(2)": 0.6, "CCSD(T)": 0.7}}, "spread_across_methods_in_powers_of_ten": {"100 °C": 3.5, "200 °C": 2.8, "300 °C": 2.3, "400 °C": 2.0}, "°C_at_which_the_forward_rate_reaches_0.01_per_s": {"ωB97M-V": 270, "PBE0-D3(BJ)": 245, "r²SCAN-D4": 205, "ωB97M(2)": 290, "CCSD(T)": 285}, "°C_at_which_Al(CH3CH(CH3)O)(C2H5)2 → AlH(CH3CH(CH3)O)(C2H5) + C2H4_alone_would_split_1%_of_10_Pa_of_its_reactant_at_equilibrium": {"ωB97M-V": 125, "PBE0-D3(BJ)": 170, "r²SCAN-D4": 145, "ωB97M(2)": 125, "CCSD(T)": 110}}, "species": [{"species": "Al(CH3CH(CH3)O)(C2H5)2", "spin_in_ωB97M-V": "singlet", "in_PBE0-D3(BJ)": {"ligands": [{"ligand": "C2H5", "count": 2, "distances_Å": {"Al–C": [1.954]}, "summed_bond_order": 0.82, "intrinsic_charge_e": -0.37}, {"ligand": "CH3CH(CH3)O", "count": 1, "distances_Å": {"Al–O": [1.697]}, "summed_bond_order": 0.83, "intrinsic_charge_e": -0.48}], "centre's_charge_e": {"intrinsic": 1.22, "Bader": 2.34}, "dipole_moment_D": 0.95, "highest_filled_level_eV": -6.96, "orbital_gap_eV": 6.54, "zero_point_energy_kJ_per_mol": 597.1, "entropy_at_298_K_J_per_mol_K": 491, "atoms_Å": "Al 0.000 0.000 0.000; C -0.838 1.255 1.241; H -0.500 0.997 2.254; H -1.915 1.048 1.258; C -0.585 2.736 0.963; H -1.068 3.384 1.700; H -0.957 3.028 -0.021; H 0.482 2.969 0.971; C -0.253 -1.945 0.056; H -0.547 -2.288 -0.943; H 0.723 -2.413 0.231; C -1.262 -2.433 1.098; H -1.361 -3.522 1.102; H -2.258 -2.021 0.919; H -0.976 -2.132 2.109; C 3.232 0.492 -2.019; H 3.358 1.577 -1.993; H 3.589 0.085 -1.072; H 3.853 0.089 -2.822; C 1.771 0.148 -2.234; H 1.673 -0.949 -2.250; C 1.254 0.692 -3.552; H 0.205 0.425 -3.693; H 1.827 0.294 -4.393; H 1.333 1.781 -3.561; O 1.009 0.682 -1.181"}}, {"species": "Al(CH3CH(CH3)O)(C2H5)", "spin_in_ωB97M-V": "doublet", "in_PBE0-D3(BJ)": {"ligands": [{"ligand": "C2H5", "count": 1, "distances_Å": {"Al–C": [1.983]}, "summed_bond_order": 0.86, "intrinsic_charge_e": -0.33}, {"ligand": "CH3CH(CH3)O", "count": 1, "distances_Å": {"Al–O": [1.696]}, "summed_bond_order": 0.87, "intrinsic_charge_e": -0.48}], "centre's_charge_e": {"intrinsic": 0.8, "Bader": 1.54}, "atoms_Å": "Al 0.000 0.000 0.000; C -0.404 0.931 1.703; H -0.829 0.204 2.402; H -1.218 1.633 1.483; C 0.794 1.656 2.310; H 0.520 2.192 3.223; H 1.219 2.381 1.614; H 1.596 0.962 2.569; C 3.557 -0.307 -1.502; H 4.080 0.465 -0.933; H 3.479 -1.198 -0.878; H 4.155 -0.554 -2.383; C 2.181 0.187 -1.903; H 1.676 -0.610 -2.468; C 2.259 1.421 -2.782; H 1.259 1.753 -3.066; H 2.825 1.216 -3.692; H 2.749 2.233 -2.242; O 1.443 0.488 -0.745"}}, {"species": "C2H5", "spin_in_ωB97M-V": "doublet", "in_PBE0-D3(BJ)": {"bond_lengths_Å": {"C–H": [1.08, 1.09, 1.1], "C–C": [1.48]}, "atoms_Å": "C 0.000 0.000 0.000; H -0.534 0.409 0.847; H -0.582 -0.301 -0.861; C 1.445 -0.302 0.085; H 1.968 0.394 0.744; H 1.925 -0.270 -0.895; H 1.629 -1.309 0.488"}}, {"species": "Al(C2H5)2", "spin_in_ωB97M-V": "doublet", "in_PBE0-D3(BJ)": {"ligands": [{"ligand": "C2H5", "count": 2, "distances_Å": {"Al–C": [1.984]}, "summed_bond_order": 0.85, "intrinsic_charge_e": -0.35}], "centre's_charge_e": {"intrinsic": 0.71, "Bader": 1.47}, "atoms_Å": "Al 0.000 0.000 0.000; C -1.220 0.244 1.545; H -0.840 -0.403 2.347; H -2.203 -0.171 1.297; C -1.346 1.685 2.040; H -0.376 2.104 2.318; H -1.764 2.341 1.272; H -1.996 1.764 2.917; C 1.224 1.495 -0.439; H 1.787 1.693 0.484; H 0.583 2.378 -0.569; C 2.173 1.340 -1.622; H 2.839 0.484 -1.492; H 2.802 2.222 -1.766; H 1.628 1.175 -2.554"}}, {"species": "CH3CH(CH3)O", "spin_in_ωB97M-V": "doublet", "in_PBE0-D3(BJ)": {"bond_lengths_Å": {"C–H": [1.09, 1.11], "C–C": [1.52], "C–O": [1.36]}, "atoms_Å": "C 0.000 0.000 0.000; H 0.848 0.132 0.674; H -0.761 0.743 0.237; H 0.347 0.173 -1.021; C -0.574 -1.407 0.118; H -0.933 -1.540 1.164; C 0.446 -2.505 -0.165; H 0.807 -2.418 -1.191; H 1.303 -2.422 0.506; H -0.008 -3.488 -0.041; O -1.732 -1.568 -0.580"}}, {"species": "Al(CH3CH(CH3)O)(C2H5)(CH2)", "spin_in_ωB97M-V": "doublet", "in_PBE0-D3(BJ)": {"ligands": [{"ligand": "CH2", "count": 1, "distances_Å": {"Al–C": [1.927]}, "summed_bond_order": 0.91, "intrinsic_charge_e": -0.36}, {"ligand": "C2H5", "count": 1, "distances_Å": {"Al–C": [1.95]}, "summed_bond_order": 0.82, "intrinsic_charge_e": -0.36}, {"ligand": "CH3CH(CH3)O", "count": 1, "distances_Å": {"Al–O": [1.694]}, "summed_bond_order": 0.81, "intrinsic_charge_e": -0.48}], "centre's_charge_e": {"intrinsic": 1.2, "Bader": 2.36}, "atoms_Å": "Al 0.000 0.000 0.000; C 0.650 -1.804 -0.197; H 0.080 -2.699 0.047; H 1.641 -2.051 -0.571; C 1.040 1.586 -0.455; H 1.999 1.524 0.075; H 1.312 1.515 -1.516; C 0.365 2.928 -0.173; H -0.576 3.025 -0.718; H 0.997 3.774 -0.455; H 0.122 3.040 0.885; C -2.959 -0.286 2.459; H -3.752 -0.942 2.822; H -2.092 -0.400 3.112; H -3.303 0.748 2.527; C -2.594 -0.614 1.024; H -2.250 -1.659 0.986; C -3.784 -0.472 0.094; H -4.600 -1.130 0.398; H -3.503 -0.723 -0.931; H -4.144 0.559 0.107; O -1.566 0.244 0.600"}}, {"species": "CH3", "spin_in_ωB97M-V": "doublet", "in_PBE0-D3(BJ)": {"bond_lengths_Å": {"C–H": [1.08]}, "atoms_Å": "C 0.000 0.000 0.000; H 0.208 0.568 0.894; H -0.318 -1.029 0.076; H 0.110 0.460 -0.970"}}, {"species": "AlH(CH3CH(CH3)O)(C2H5)", "spin_in_ωB97M-V": "singlet", "in_PBE0-D3(BJ)": {"ligands": [{"ligand": "C2H5", "count": 1, "distances_Å": {"Al–C": [1.949]}, "summed_bond_order": 0.84, "intrinsic_charge_e": -0.36}, {"ligand": "CH3CH(CH3)O", "count": 1, "distances_Å": {"Al–O": [1.692]}, "summed_bond_order": 0.83, "intrinsic_charge_e": -0.48}, {"ligand": "H", "count": 1, "distances_Å": {"Al–H": [1.589]}, "summed_bond_order": 0.88, "intrinsic_charge_e": -0.25}], "centre's_charge_e": {"intrinsic": 1.09, "Bader": 2.32}, "atoms_Å": "Al 0.000 0.000 0.000; C -1.454 -0.670 1.113; H -1.259 -1.734 1.302; H -2.370 -0.668 0.509; C -1.679 0.071 2.430; H -2.495 -0.366 3.012; H -0.785 0.057 3.056; H -1.924 1.122 2.262; C 1.747 3.442 0.163; H 0.874 3.656 -0.456; H 2.588 4.026 -0.215; H 1.529 3.765 1.184; C 2.064 1.959 0.147; H 2.272 1.659 -0.891; C 3.279 1.635 0.993; H 3.499 0.566 0.957; H 3.094 1.912 2.033; H 4.158 2.178 0.639; O 0.953 1.245 0.634; H 0.358 -0.539 -1.451"}}, {"species": "C2H4", "spin_in_ωB97M-V": "singlet", "in_PBE0-D3(BJ)": {"bond_lengths_Å": {"C–H": [1.08], "C–C": [1.32]}, "atoms_Å": "C 0.000 0.000 0.000; H 0.339 -0.491 0.905; H 0.673 0.726 -0.442; C -1.177 -0.274 -0.539; H -1.516 0.216 -1.444; H -1.849 -1.000 -0.097"}}, {"species": "Al(C2H5)2(CH3)", "spin_in_ωB97M-V": "singlet", "in_PBE0-D3(BJ)": {"ligands": [{"ligand": "C2H5", "count": 2, "distances_Å": {"Al–C": [1.965]}, "summed_bond_order": 0.81, "intrinsic_charge_e": -0.38}, {"ligand": "CH3", "count": 1, "distances_Å": {"Al–C": [1.959]}, "summed_bond_order": 0.83, "intrinsic_charge_e": -0.39}], "centre's_charge_e": {"intrinsic": 1.15, "Bader": 2.28}, "atoms_Å": "Al 0.000 0.000 0.000; C -0.204 0.561 1.873; H -1.264 0.796 2.039; H -0.025 -0.317 2.508; C 0.671 1.728 2.326; H 1.735 1.503 2.208; H 0.513 1.988 3.377; H 0.477 2.629 1.740; C 1.278 0.940 -1.163; H 2.272 0.861 -0.702; H 1.052 2.013 -1.116; C 1.334 0.474 -2.617; H 2.062 1.035 -3.210; H 0.366 0.583 -3.112; H 1.604 -0.582 -2.691; C -1.059 -1.478 -0.728; H -0.419 -2.215 -1.224; H -1.653 -2.003 0.023; H -1.749 -1.114 -1.496"}}, {"species": "CH3CHO", "spin_in_ωB97M-V": "singlet", "in_PBE0-D3(BJ)": {"bond_lengths_Å": {"C–H": [1.09, 1.11], "C–C": [1.49], "C–O": [1.2]}, "atoms_Å": "C 0.000 0.000 0.000; H 0.136 1.085 -0.033; H -0.879 -0.221 -0.612; H -0.163 -0.328 1.025; C 1.198 -0.668 -0.592; H 1.428 -0.382 -1.640; O 1.891 -1.462 -0.018"}}], "relaxed_again_in_plane_waves": {"method": "From the same search, relaxed in rev-vdW-DF2 with the spin held, and with vibrations by finite differences. Its entropy is harmonic, at 1 bar, with softer modes raised to 50 cm⁻¹.", "species": [{"species": "Al(CH3CH(CH3)O)(C2H5)2", "in_rev-vdW-DF2": {"spin": "singlet", "entropy_at_298_K_J_per_mol_K": 513, "wavenumbers_cm⁻¹_(imaginary_as_negative)": "16 26 34 55 59 74 130 150 189 223 241 243 285 286 343 426 432 514 530 610 650 698 855 889 897 910 913 931 939 987 998 1021 1118 1122 1153 1181 1189 1213 1216 1320 1329 1345 1361 1369 1371 1396 1398 1428 1433 1441 1448 1449 1455 1456 1460 2845 2902 2906 2928 2928 2930 2935 2938 2943 2980 2986 2991 3003 3009 3013 3015 3017"}}]}, "run_times": ["search over shapes, conformers and spins, with the learned potential OrbMol-v2 (26 atoms): 185 s on 16 vCPUs (AMD EPYC).", "rev-vdW-DF2 relaxations and vibrations in plane waves, in the DFT code (26 atoms): 3,843 s on 8 vCPUs (AMD EPYC).", "single points in four functionals in plane waves, in the DFT code, in which at least one calculation stopped for want of memory, 5 runs (20 to 26 atoms): 90 to 120 s each on 8 vCPUs (AMD EPYC).", "single points in four functionals in plane waves, in the DFT code, 5 runs (20 to 26 atoms): 67 to 163 s each on 16 vCPUs (AMD EPYC).", "PBE0-D3(BJ) relaxations and vibrations, in the DFT code, 5 runs (19 to 26 atoms): 118 to 427 s each on 8 vCPUs (AMD EPYC).", "single points in four functionals, with PBE0's charges and bond orders, in the DFT code, 7 runs (19 to 26 atoms): 60 to 146 s each on 8 vCPUs (AMD EPYC).", "survey of the ways to fall apart, with the learned potential OrbMol-v2 (26 atoms): 64 s on 16 vCPUs (AMD EPYC).", "CCSD(T) in a triple-zeta basis, and MP2 in a quadruple-zeta one, in the DFT code, 5 runs (19 to 26 atoms): 356 to 1,435 s each on 32 vCPUs (AMD EPYC).", "search over shapes, conformers and spins, with the learned potential OrbMol-v2, 10 runs (4 to 22 atoms): 10 to 169 s each on 4 vCPUs (AMD EPYC, Intel Xeon).", "CCSD(T) in a triple-zeta basis, and MP2 in a quadruple-zeta one, in the DFT code, in which at least one calculation stopped for want of memory (19 atoms): 120 s on 16 vCPUs (AMD EPYC).", "single points in four functionals in plane waves, in the DFT code, 9 runs (4 to 22 atoms): 56 to 331 s each on 8 vCPUs (AMD EPYC).", "PBE0-D3(BJ) relaxations and vibrations, in the DFT code, 6 runs (4 to 15 atoms): 8 to 181 s each on 4 vCPUs (AMD EPYC).", "single points in four functionals, with PBE0's charges and bond orders, in the DFT code, 6 runs (4 to 15 atoms): 8 to 101 s each on 4 vCPUs (AMD EPYC).", "CCSD(T) in a triple-zeta basis, and MP2 in a quadruple-zeta one, in the DFT code, 4 runs (4 to 7 atoms): 4 to 9 s each on 4 vCPUs (AMD EPYC).", "CCSD(T) in a triple-zeta basis, and MP2 in a quadruple-zeta one, in the DFT code, 3 runs (15 to 20 atoms): 95 to 203 s each on 16 vCPUs (AMD EPYC).", "CCSD(T) in a triple-zeta basis, and MP2 in a quadruple-zeta one, in the DFT code (11 atoms): 164 s on 8 vCPUs (AMD EPYC).", "search for a saddle point, with the learned potential OrbMol-v2, 6 runs (26 atoms): 248 to 858 s each on 16 vCPUs (AMD EPYC, Intel Xeon).", "PBE0-D3(BJ) saddle search and vibrations, in the DFT code, 2 runs (26 atoms): 129 to 152 s each on 8 vCPUs (AMD EPYC)."]}